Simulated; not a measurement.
{"formula": "K3AcSb2O6", "space_group": "P-3m1", "property": "orbital make-up of the electronic states", "method": {"name": "r²SCAN, with Löwdin's projections of the states", "program": "our DFT code", "known_error": "In our tests on 61 crystals, our DFT code and VASP agreed within 0.05 eV on a centre and 1 point on a share nine times in ten, but another choice of orbitals often changes a share by 10 to 60% of itself, and typically moves a centre by 0.1 eV, or by 0.3 for an early metal's d and 0.7 for a metal's p."}, "notes": ["Our DFT code projects the states on free atoms' orbitals, made orthogonal by Löwdin's method, and our own script averages over energy, so counts and shares are approximate.", "A shell's centre is the mean energy of the middle 80% of its filled states, over all its element's atoms, and its marks are the means around their 10% and 90% points. Its count includes its share of the bonds, so a formally empty shell has one too.", "What a shell has below the lowest energy that is counted, as in the 2s bands of N, O and F, is left out, so its count can be short.", "Energies are from the valence-band top, and states are counted down to −12 eV, or −17 for K 3p and Sb 5s. A shell may have gaps between its marks, so its centre is a mean and needn't be a level. Weight in a distant band can pull a mark far out, and the centre too.", "The shares of the highest filled and the lowest empty state are means over any states that are degenerate with them. Those within 0.3 eV can differ, since a flatter band nearby can outweigh that state.", "The rest of the states lies in shells that aren't named, such as most elements' outer s, or in no orbital, as between the atoms. Most metals' empty p shells aren't projected on, so their neighbours' counts and shares take in part of that weight.", "The d shell of Ac is wide enough to take in part of the neighbours' states, so its weight in the filled states can be too high.", "The f shell of Ac is empty in the free atom, so its count is mixed in from other states, and its weight in the filled states depends much on the projection.", "These states are calculated without spin–orbit coupling, which would split Sb 5p.", "The remaining notes are on the crystal's structure and ground state.", "The gap in r²SCAN is typically 20 to 30% too narrow, by our tests."], "values": {"filled_shells": {"K 3p": {"electrons_per_atom": 6.0, "centre_eV": -12.69, "lower_mark_eV": -12.8, "upper_mark_eV": -12.5}, "Ac 6d": {"electrons_per_atom": 1.2, "centre_eV": -2.3, "lower_mark_eV": -4.2, "upper_mark_eV": -0.9}, "Ac 5f": {"electrons_per_atom": 0.5, "centre_eV": -1.69, "lower_mark_eV": -3.2, "upper_mark_eV": -0.5}, "Sb 5s": {"electrons_per_atom": 1.3, "centre_eV": -6.09, "lower_mark_eV": -7.8, "upper_mark_eV": -0.4}, "Sb 5p": {"electrons_per_atom": 1.8, "centre_eV": -2.74, "lower_mark_eV": -3.9, "upper_mark_eV": -0.3}, "O 2p": {"electrons_per_atom": 5.0, "centre_eV": -1.83, "lower_mark_eV": -4.1, "upper_mark_eV": -0.7}}, "shares_within_0.3_eV_of_the_valence_band_top_percent": {"O 2p": 58, "Sb 5p": 19, "Sb 5s": 12, "Ac 5f": 2, "Ac 6d": 1, "the rest": 8}, "shares_within_0.3_eV_of_the_conduction_band_bottom_percent": {"Sb 5p": 46, "O 2p": 18, "Ac 6d": 1, "Ac 5f": 1, "the rest": 34}, "shares_of_the_highest_filled_state_percent": {"O 2p": 58, "Sb 5p": 20, "Sb 5s": 12, "Ac 5f": 3, "the rest": 8}, "shares_of_the_lowest_empty_state_percent": {"Sb 5p": 44, "O 2p": 16, "Ac 6d": 1, "the rest": 39}}, "structure": {"cell": {"a": 6.312, "c": 7.227}, "sites": [["K", "1a", 0, 0, 0], ["K", "2d", "1/3", "2/3", 0.3602], ["Ac", "1b", 0, 0, 0.5], ["Sb", "2d", "1/3", "2/3", 0.8383], ["O", "6i", 0.1797, 0.8203, 0.7053]], "relaxed_in": "r²SCAN", "starting_structure": "a calculated one from the Alexandria database"}, "ground_state": {"method": "r²SCAN", "program": "our DFT code", "energy_above_hull_meV_per_atom": 0, "magnetic_order": "none"}, "notes_on_the_results": {"notes": ["The highest energy at which K 3p holds most of the states is −12.44 eV, and the next band begins 0.05 eV above that."]}, "run_times": {"this_property": ["Our DFT code, r²SCAN single point with density of states (12 atoms, 100 k-points, 800-point k-mesh for the density of states): 10 s on 16 vCPUs (AMD EPYC)."]}}